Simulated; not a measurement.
{"formula": "YTa2Fe9", "space_group": "R-3m", "property": "plasma frequency and Fermi velocity", "method": {"name": "r²SCAN", "program": "The DFT code and BoltzTraP2 26.3.1", "known_error": "In our tests on 28 metals, its plasma frequencies missed the measured ones by 13% in the median and were mostly too high, most of all in the magnets Fe and FeSn, at 1.7 and 2.6 times the measured."}, "notes": ["BoltzTraP2 interpolated the bands from 396 irreducible k-points. The sums over the Fermi surface are at 300 K, without spin–orbit coupling. The plasma frequency is Drude's, unscreened. All electrons are taken to have one mean free path λ, which isn't calculated. Correlations that make electrons heavier are left out.", "These are the figures of the magnetic order that is given, and can change much with that order.", "The remaining notes are on the crystal's structure and ground state.", "r²SCAN puts the magnetic metals Cr, Fe and Co too low in energy beside many of their compounds, so one that has been made can seem unstable, most of all where that element is among its competing phases.", "r²SCAN can give a metal moments that are too large, or that the real one lacks, and can choose the wrong order."], "structure": {"cell": {"a": 4.933, "c": 23.681}, "sites": [["Y", "3a", 0, 0, 0], ["Ta", "6c", 0, 0, 0.1445], ["Fe", "3b", 0, 0, 0.5], ["Fe", "6c", 0, 0, 0.3333], ["Fe", "18h", 0.1652, 0.8348, 0.2473]], "relaxed_in": "r²SCAN", "starting_structure": "a calculated one from the Alexandria database"}, "values": {"plasma_frequency_eV": 2.78, "rms_fermi_velocity_1e5_m_per_s": 2.92, "resistivity_times_mean_free_path_1e-16_ohm_m2": 20.2, "lowest_plasma_frequency_eV": 2.2, "highest_plasma_frequency_eV": 3.03, "resistivity_times_mean_free_path_along_best_axis_1e-16_ohm_m2": 17.4, "resistivity_times_mean_free_path_along_worst_axis_1e-16_ohm_m2": 30.0, "spin_polarisation_of_current_percent": 20}, "ground_state": {"method": "r²SCAN", "program": "dft", "energy_above_hull_meV_per_atom": 7, "magnetic_order": "ferrimagnetic"}, "notes_on_the_results": {"notes": ["The plasma frequency is 3.03 eV in the ab plane and 2.20 along c, with a root mean square of 2.78.", "The resistivity times λ is 17.4 × 10⁻¹⁶ Ω m² in the ab plane and 30.0 along c, with a harmonic mean of 20.2.", "The mean plasma frequency is 2.15 eV for the majority spin and 1.76 eV for the minority spin, which add in squares. In these sums the two spins have 0.26 and 0.22 states per eV and atom, with root-mean-square velocities of 3.06 and 2.74 × 10⁵ m/s. With one relaxation time, the current's spin polarisation is 20%, in favour of the majority spin."]}, "run_times": {"this_property": ["r²SCAN single point with band energies, 6 runs (12 atoms, 500 k-points, spin-polarised): from 16 s (bands at 58 k-points) to 46 s (bands at 320 k-points) on 16 vCPUs (AMD EPYC), summing to 2.8 min.", "BoltzTraP2, band interpolation and Boltzmann transport, 3 runs (12 atoms, 16 bands): from 5 s (58 irreducible k-points) to 7 s (396 irreducible k-points) on 4 vCPUs (Intel Xeon), summing to 17 s.", "Together these used 46 vCPU-minutes."]}}